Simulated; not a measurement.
{"formula": "Hf4Fe3Zn", "space_group": "P4/mmm", "property": "magnetic moments under pressure", "method": {"name": "r²SCAN, from cells of slightly less and more volume with the shape and atoms relaxed, at 0 K", "program": "dft", "known_error": "In our tests of r²SCAN on three strongly magnetic metals, the net moment's fall with pressure was within 12% of the measured one in two of them, but three times too small in YFe₂, and in 29 crystals whose d ln m/d ln V was 1 or more, another meta-GGA found no magnetic order in half, and typically differed by a factor of two in the rest."}, "notes": ["The values leave out spin–orbit coupling.", "The remaining notes are on the crystal's structure and ground state.", "r²SCAN puts the magnetic metals Cr, Fe and Co too low in energy beside many of their compounds, so one that has been made can seem unstable, most of all where that element is among its competing phases.", "r²SCAN can give a metal moments that are too large, or that the real one lacks, and can choose the wrong order."], "caution": "The crystal's structure or ground state is in some doubt; see the notes after the results.", "structure": {"cell": {"a": 3.188, "c": 12.717}, "sites": [["Hf", "2g", 0, 0, 0.1215], ["Hf", "2g", 0, 0, 0.3632], ["Fe", "1c", 0.5, 0.5, 0], ["Fe", "2h", 0.5, 0.5, 0.2471], ["Zn", "1d", 0.5, 0.5, 0.5]], "relaxed_in": "r²SCAN", "starting_structure": "a calculated one from the Alexandria database"}, "values": {"log_moment_slope_with_log_volume": 2.9, "hydrostatic_bulk_modulus_GPa": 137}, "ground_state": {"method": "r²SCAN", "program": "dft", "energy_above_hull_meV_per_atom": 56, "magnetic_order": "ferrimagnetic", "kind_of_order_is_decided_in_this_method": false}, "notes_on_the_results": {"notes": ["With 2% less and more volume (steps of 0.02 in ln V), and the shape and atoms relaxed, in the same magnetic order, the pressure changes by +2.86 and −2.62 GPa, which is a bulk modulus of 137 GPa. Each 1% of volume changes a by 0.33% and c by 0.34%.", "The integral of the spin density's size, which is 0.68 μB per atom, changes by −5.83% when squeezed and by +5.77% when stretched, so d ln m/d ln V is 2.90. The net moment changes by −0.044 and +0.039 μB per formula unit.", "The remaining notes are on the crystal's structure and ground state.", "The magnetic order is undecided, since the lowest states are too close to rank with confidence."]}, "run_times": {"this_property": ["r²SCAN relaxation in a fixed cell, 5 runs (8 atoms, 676 k-points, spin-polarised): from 20 s (1 step) to 38 s (4 steps) on 16 vCPUs (AMD EPYC), summing to 2.5 min."]}}